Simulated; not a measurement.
{"formula": "SrMg2InSn2", "space_group": "P-3m1", "property": "optical response and colour of a metal", "method": {"name": "r²SCAN", "program": "dft", "known_error": "In our tests on 21 metals, its reflectance near 633 nm missed the measured one by 4 percentage points in the median, but by 19 to 28 in copper, TiN and AuAl₂, and in an earlier test by 38 in VN."}, "notes": ["The spectrum is that of independent particles, without local fields or spin–orbit coupling. The free electrons' damping isn't calculated, but taken as 0.1 eV. The transitions between bands are smeared by 0.1 eV, and their lifetimes, which would smooth peaks and dips, are left out.", "A reflectance is a flat surface's at normal incidence, and the colour is that of its mirror reflection in daylight. They and ε are means over polarisations. The film is free-standing and has that mean ε, and the sunlight is AM1.5G. The sphere is far smaller than the wavelength, and a value for a range is a mean over photon energy. The dip is the lowest clear local minimum from 390 to 750 nm, and its place is only rough.", "The lowest plasmon is taken as the first energy at which ε₁ rises through zero with an ε₂ under 2, or under 5 if that zero is sharp. The strongest peak of energy loss can lie far higher. Over 8 eV ε₁ often grazes zero, so the plasmon can be many eV wide, and another zero could have counted. Its energy hasn't been tested against measurement."], "values": {"unscreened_plasma_energy_of_free_electrons_eV": 4.22, "least_unscreened_plasma_energy_over_polarisations_eV": 2.61, "polarisation_of_plasmon_and_onset": "across c", "lowest_plasmon_eV": 11.61, "interband_onset_eV": null, "reflectance_percent": {"450 nm": 65, "550 nm": 67, "633 nm": 66, "650 nm": 65}, "permittivity_at_633_nm": {"ε1": -5.6, "ε2": 36}, "dip_in_reflectance": {"wavelength_nm": 410, "reflectance_percent": 63}, "interband_ε2": {"0.5 eV": 31, "0.75 eV": 25, "1 eV": 27, "1.25 eV": 32, "1.5 eV": 35, "2 eV": 34, "3 eV": 15, "5 eV": 4.5}, "plasmonic_quality_−ε1/ε2_at_633_nm": 0.16, "colour_CIELAB": {"L*": 85, "a*": -2, "b*": 1, "C*": 2}, "sunlight_absorbed_by_an_opaque_piece_percent": 37, "daylight_through_a_10_nm_film_percent": 15, "width_of_hyperbolic_range_eV": 0.0, "absorption_of_a_small_sphere_in_water_um2_per_um3": {"400 to 700 nm": 11, "700 to 1350 nm": 3.5}, "mean_interband_ε2_from_800_to_2500_nm": 29}, "structure": {"cell": {"a": 4.936, "c": 7.797}, "sites": [["Sr", "1a", 0, 0, 0], ["Mg", "2d", "1/3", "2/3", 0.3518], ["In", "1b", 0, 0, 0.5], ["Sn", "2d", "1/3", "2/3", 0.7473]], "relaxed_in": "r²SCAN", "starting_structure": "a calculated one from the Alexandria database"}, "ground_state": {"method": "r²SCAN", "program": "dft", "energy_above_hull_meV_per_atom": 84, "magnetic_order": "none"}, "notes_on_the_results": {"notes": ["The free electrons' plasma energy is 4.22 eV (4.8 across c and 2.6 along c). The plasmon is given for light polarised across c, where the crystal conducts best. That polarisation's ε₁ first rises through zero at 0.88 eV, but with an ε₂ of 30 that is too damped to count as a plasmon. The lowest zero that is sharp, or has little loss, is the plasmon at 11.61 eV.", "Up to 8 eV, the mean ε₂ of the transitions between bands has a local peak of 36 at 1.8 eV. For light polarised across c, the ε₂ of the transitions between bands is already over 1 at 0.3 eV, the lowest energy that is looked at, so no onset is given. A clear window, in which it stays under 1 just above the plasmon, is looked for only where the plasmon lies under 5 eV.", "At 633 nm, by axis, ε is −13 + 36i across c and 8.1 + 35i along c. Depending on the polarisation, it reflects 69% across c and 60% along c, a contrast of 10 points by the unrounded values.", "The absorption of a small sphere of it in water has no strong, clear peak between 0.5 and 5 eV, but rises to 100 μm² per μm³ by 5 eV. The sphere's plasmon needs ε₁ near −3.5 and a small ε₂.", "From 1.60 eV to 2.49 eV, ε₁ is negative for one polarisation and positive for another, and that is the widest of several such stretches. But to count as hyperbolic it has to be larger in size than ε₂ in both, and no such range is 0.05 eV wide. Within that stretch it comes nearest at 1.92 eV, where ε is −12 + 37i across c and 12 + 35i along c."]}, "run_times": {"this_property": ["r²SCAN single point with independent-particle optics (6 atoms, 450 k-points, 87 bands, k·p interpolation between the k-points): 45 s on 4 vCPUs (AMD EPYC)."]}}